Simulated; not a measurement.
{"property": "capture of carriers at a defect's level", "host": "α-Al₂O₃", "formula": "Al2O3", "space_group": "R-3c", "defect": "Ge on a site of Al next to Zr on a site of Al", "symbol": "Ge_Al–Zr_Al", "level": "(-2/-3)", "method": "Every value is calculated by DFT, and not measured, in our plane-wave PAW DFT code. Each is under its method's name: the screened hybrid HSE06; DD-r²SCAN, which is r²SCAN with a share of 1/ε∞ = 0.322 of unscreened exact exchange; the middle-range hybrid HISS; or plain r²SCAN, whose gap is too narrow. The cell has 190 sites, on r²SCAN's lattice, with one mean-value k-point and smooth cutoffs centred on 510 eV (HSE06 and HISS) and 540 eV (DD-r²SCAN and r²SCAN). Each charge's start came from a search of many sites, shapes and spins in r²SCAN and HSE06, on an earlier build. HSE06 relaxed those starts. To find two states that a downhill path joins, one charge's structure is then given the other charge and relaxed. Each method relaxed both states at those spins, and followed each along the line through the minima, with closed shells kept unpolarised. Lower electronic states were searched for at both minima's structures, and not at the other points. The points take a looser SCF tolerance than the default, which moved a test's energy by under 0.2 meV. Where the carrier leaves its orbital on the defect, the difference of the two curves is extended as a straight line. Levels have Kumagai and Oba's correction (Phys. Rev. B 89, 195205), and count from that method's own band edges. The ions beyond the cell are added, as a second vibration that a point charge displaces, to the relaxation energies, Huang–Rhys factors, light, barriers and cross-sections. Cross-sections follow Alkauskas, Yan and Van de Walle (Phys. Rev. B 90, 075202), on each method's anharmonic curves. All take HSE06's electron–phonon coupling with the bands within 26 meV of the edge, uncorrected for the cell's charge, and a point charge's Sommerfeld factor at HSE06's harmonic mean mass. That analysis is by our own code. There is no spin–orbit coupling, dispersion term, vibrational entropy or narrowing of the gap by vibrations.", "lab_check": {"result": "This kind missed most of the marks that were set before it was compared with measurements. Only its levels passed. The figures are HSE06's, mostly for Si, Ge and GaN, and no gate oxide or silicon nitride was checked.", "levels": "Passed in HSE06 and DD-r²SCAN, and missed in the other two. 55 of 57 were found, and missed by 0.13 eV on average (10% of the gap), and by up to 0.67. DD-r²SCAN's missed by 0.13, HISS's by 0.18 and r²SCAN's by 0.28. Differences within a host missed by 0.14 eV, which is 90% of their mean size, though those over 0.2 eV had the right sign in 93% of pairs. The only three in oxides (Ga₂O₃ and ZnO) were all about 0.4 eV too shallow (34 to 71% of their depth). HSE06's gaps of GaN and AlN are 8% too narrow, and the other hybrids' 5 to 16% too wide. Oxides' gaps may be further off.", "relaxation_energies": "Missed. 20 were too large by 0.17 eV on average (53% of the measured mean), as an offset and not a factor, and the other hybrids' were larger still. In GaN about 0.07 eV of that comes from how the measured ones are defined. Changes within a host were good to 28%, and those over 0.1 eV had the right sign in 96% of pairs. Ten phonon energies were 37% too low, largely as they leave out the ions beyond the cell.", "light": "Missed. All 16 energies were too low, by 0.45 eV on average (17%; DD-r²SCAN's missed by 12% and HISS's by 11%) and by up to 1.3 in ZnO, though changes over 0.2 eV within a host all had the right sign. Ten widths in GaN were within 11% on average, but their order was unreliable.", "cross_sections": "Missed badly. 30 of 44 got a value. The 16 that release under three times their relaxation energy were off by a median factor of 10, and by up to 10⁵. The other 14 were off by a median factor of about 6,000, and by up to 10¹⁰ or more, nearly all too low, as were all 7 at attractive centres.", "barriers": "Missed. The cross-sections' own had a value for only 11, which missed by 0.02 eV on average, or as much as their size. Of the 16 classical barriers on the curves, 8 were under 0.1 eV, and the rest were 0.12 to 2.3 eV. So a high barrier or a small cross-section here doesn't show that the real capture is slow."}, "known_error": "A random sample, of 69 levels of 25 defects, was repeated in HSE06 in a cell about twice as large, at one k-point. In gaps over 2 eV the levels moved by 0.3% of the gap on average, the relaxation energies by 1.5% of their mean and the barriers by 5% of theirs. In narrower gaps those were 1.3%, 7% and 27%, the last mostly in a few cases. Cross-sections typically moved under twofold, but at worst by over 10⁵ (in Ge). By the later, fuller set of those repeats, about one in nine distances between the minima, and one in seven Huang–Rhys factors, moved by 10% or more. Searching 26 crossings in all coordinates changed their barriers by about 20% of their mean, and lowered 5 by over 0.1 eV. In a small cell, VASP's HSE06 repeated 172 sums of the two relaxation energies to 0.3% of their mean in the wider gaps, and to 0.5% in the narrower. In one more it ended in another electronic state, and was 55% higher. A barrier that rests on an extended curve is rough. Searching 61 defects again, with three times the random moves, found a lower state at 7 of their 183 stable charges (4%).", "definitions": "Q is the mass-weighted distance along the straight line from the higher charge's minimum (x = 0) to the lower's (x = 1). A charge's relaxation energy is its energy at the other's structure above its own minimum. Its phonon energy is from the cell's curvature along Q about that minimum, and its Huang–Rhys factor counts the phonons in its relaxation. A barrier on the curves is the least classical energy at which the two states meet, with the carrier at its band's edge. Tunnelling or a crossing off the line can make a real activation energy far lower, and a repulsive centre's field adds to it. Marcus's is (released − λ)²/4λ, for the mean relaxation energy λ, where the two are within twofold. A capture is inverted if it releases more than the final charge's relaxation energy. Light's energies are vertical ones, between the level and that band's edge. They're given where they lie in the gap and both charges keep the carrier on the defect, and don't show that it glows. A width is at half height, for a Gaussian. It takes one vibration along the line for all those in the cell, and so is narrower than they would give wherever soft and stiff ones both take part. A cross-section is for direct capture by many phonons alone, into one final structure, and is the coefficient over √(3kT/m), with the density-of-states mass. It leaves out capture through excited or hydrogen-like states, other vibrations, Auger capture and light, so a real one can be far larger. The carrier is taken to be in its band, though many oxides trap holes by themselves. A host's atom between the sites, with an empty site beside it, has sometimes just swung aside by about 1 Å, with its bonds whole. A small v is a vacancy.", "notes_with_values_in_HSE06_unless_they_name_another_method": ["Some of these results are doubtful; see the notes after them."], "band_gap_eV": {"HSE06": 8.11, "DD-r²SCAN": 10.15, "HISS": 9.45, "r²SCAN": 7.15}, "level_above_valence_band_eV": {"HSE06": 8.02, "DD-r²SCAN": 9.05, "HISS": 8.65, "r²SCAN": 7.28}, "distance_between_the_minima_u½Å": {"HSE06": 1.84, "DD-r²SCAN": 1.62, "HISS": 1.56, "r²SCAN": 2.04}, "longest_move_of_an_atom_Å": {"HSE06": 0.15, "DD-r²SCAN": 0.13, "HISS": 0.11, "r²SCAN": 0.18}, "part_of_each_relaxation_energy_from_ions_beyond_the_cell_eV": 0.39, "states": [{"charge": -2, "net_spin_μB": 0, "structure_in_HSE06": "One Ge lies 0.63 Å from a 6-fold site of Al, with 3 O at 2.03 Å and 1 Al at 2.47 Å. One Zr lies 0.54 Å from a 6-fold site of Al, with 6 O at 1.99 to 2.23 Å. Those two atoms are 2.74 Å apart. Of the host's other atoms, these have drawn apart: Al–O from 1.97 to 2.60 Å, Al–O from 1.97 to 2.60 Å and Al–O from 1.97 to 2.60 Å.", "relaxation_energy_eV": {"HSE06": 1.15, "DD-r²SCAN": 1.15, "HISS": 1.12, "r²SCAN": 1.25}, "phonon_energy_meV": {"HSE06": 44, "DD-r²SCAN": 50, "HISS": 51, "r²SCAN": 42}, "Huang_Rhys_factor": {"HSE06": 21.0, "DD-r²SCAN": 19.0, "HISS": 18.0, "r²SCAN": 24.0}}, {"charge": -3, "net_spin_μB": 1, "structure_in_HSE06": "One Ge lies 0.53 Å from a 6-fold site of Al, with 3 O at 2.05 to 2.07 Å and 1 Al at 2.41 Å. One Zr lies 0.49 Å from a 6-fold site of Al, with 6 O at 2.06 to 2.26 Å. Those two atoms are 2.70 Å apart. Of the host's other atoms, these have drawn apart: Al–O from 1.97 to 2.74 Å, Al–O from 1.97 to 2.75 Å and Al–O from 1.97 to 2.75 Å.", "relaxation_energy_eV": {"HSE06": 1.08, "DD-r²SCAN": 1.12, "HISS": 1.1, "r²SCAN": 1.08}, "phonon_energy_meV": {"HSE06": 42, "DD-r²SCAN": 48, "HISS": 49, "r²SCAN": 39}, "Huang_Rhys_factor": {"HSE06": 20.0, "DD-r²SCAN": 19.0, "HISS": 18.0, "r²SCAN": 21.0}}], "electron_capture": {"reaction": "Ge_Al–Zr_Al(-2) + e⁻ → Ge_Al–Zr_Al(-3)", "centre": "repulsive", "energy_released_eV": {"HSE06": 0.09, "DD-r²SCAN": 1.09, "HISS": 0.8, "r²SCAN": -0.13}, "barrier_on_the_curves_eV": {"DD-r²SCAN": 0.0, "HISS": 0.02}, "Marcus's_barrier_eV": {"HSE06": 0.24, "DD-r²SCAN": 0.0, "HISS": 0.02, "r²SCAN": 0.36}, "absorbed_light_that_frees_the_carrier_eV": {"HSE06": 1.24, "DD-r²SCAN": 2.25, "HISS": 1.92, "r²SCAN": 1.12}, "direct_multiphonon_cross_section_at_300_K_cm²": {"HSE06": 6.4e-23, "DD-r²SCAN": 2.6e-19, "HISS": 1.2e-19, "r²SCAN": "under 1e-24"}, "its_range_among_the_hybrids_in_decades": 3.6, "in_HSE06": {"coupling_eV_per_u½Å": 0.02, "coupling_taken_at": "Ge_Al–Zr_Al(-3)", "Sommerfeld_factor_at_300_K": 0.00023, "coefficient_at_300_K_cm³_per_s": 1.2e-15, "cross_section_cm²": {"150 K": "under 1e-24", "450 K": 1.4e-21}, "its_activation_energy_near_300_K_eV": 0.21}}, "hole_capture": {"reaction": "Ge_Al–Zr_Al(-3) + h⁺ → Ge_Al–Zr_Al(-2)", "centre": "attractive", "energy_released_eV": {"HSE06": 8.02, "DD-r²SCAN": 9.05, "HISS": 8.65, "r²SCAN": 7.28}, "barrier_on_the_curves_eV": {"HSE06": "over 2.5", "DD-r²SCAN": "over 2.5", "HISS": "over 2.5", "r²SCAN": "over 2.5"}, "Marcus's_barrier_eV": {"HSE06": "over 2.5", "DD-r²SCAN": "over 2.5", "HISS": "over 2.5", "r²SCAN": "over 2.5"}, "emitted_light_eV": {"HSE06": 6.87, "DD-r²SCAN": 7.9, "HISS": 7.53, "r²SCAN": 6.03}, "its_width_at_0_K_eV": {"HSE06": 0.65, "DD-r²SCAN": 0.67, "HISS": 0.66, "r²SCAN": 0.67}, "doubts_on_the_cross_section": "In HSE06 the capture releases over three times its relaxation energy, where one vibration gives far too little, and other routes usually take over. The coupling along the line is very weak, as it is where symmetry forbids it, so other vibrations, or a band just past the edge, may carry the capture. An attractive centre often captures much faster through its hydrogen-like states.", "direct_multiphonon_cross_section_at_300_K_cm²": {"HSE06": "under 1e-24", "DD-r²SCAN": "under 1e-24", "HISS": "under 1e-24", "r²SCAN": "under 1e-24"}, "in_HSE06": {"coupling_eV_per_u½Å": 0.0022, "coupling_taken_at": "Ge_Al–Zr_Al(-3)", "Sommerfeld_factor_at_300_K": 46.0}}, "agreement_between_methods": {"the_level_lies": {"in the gap's upper half": "HSE06, DD-r²SCAN and HISS", "outside the gap": "r²SCAN"}, "the_lower_barrier_on_the_curves_is": {"the electron's": "HSE06, DD-r²SCAN, HISS and r²SCAN"}, "the_electron's_capture_is": {"not inverted": "HSE06, DD-r²SCAN, HISS and r²SCAN"}, "the_hole's_capture_is": {"inverted": "HSE06, DD-r²SCAN, HISS and r²SCAN"}, "range_of_λ_among_the_hybrids_as_percent_of_its_mean": 2}, "atoms_in_HSE06": {"orbital_that_takes_the_carrier": "By Löwdin's projections at x = 0.5 and one k-point, which can make like atoms differ, it has 80% on Zr1 (mostly d), and 0% on the half of the atoms that is furthest from the defect.", "bonds_and_near_distances_that_change_most_Å_from_-2_to_-3": ["O1–Zr1 1.989 → 2.080", "O2–Zr1 1.989 → 2.072", "Al4–O10 1.981 → 2.063", "O3–Zr1 1.989 → 2.055", "O2–Al3 1.785 → 1.727", "Al2–O11 1.890 → 1.943"], "columns": "atom | place at x = 0, in Å from the defect's middle | move to x = 1, in Å | moments at x = 0 and 1, in μB | Bader charges likewise", "nearest_atoms": ["Ge1 | 0.00 0.00 1.37 | -0.03 0.01 -0.09 | 0.00 0.01 | 0.29 0.21", "Zr1 | 0.00 0.00 -1.37 | 0.00 0.05 -0.05 | 0.00 0.64 | 2.50 2.06", "O1 | 0.95 -1.61 -0.68 | -0.01 -0.02 0.07 | 0.00 0.04 | -1.58 -1.63", "O2 | -1.87 -0.02 -0.68 | -0.08 -0.10 -0.06 | 0.00 0.06 | -1.58 -1.64", "O3 | 0.92 1.63 -0.68 | 0.12 0.01 0.04 | 0.00 0.04 | -1.58 -1.64", "O4 | 2.02 -0.13 1.58 | -0.01 -0.01 0.00 | 0.00 0.00 | -1.66 -1.67", "O5 | -1.12 -1.68 1.58 | -0.01 -0.01 0.00 | 0.00 0.00 | -1.66 -1.67", "O6 | -0.90 1.81 1.58 | -0.02 0.02 0.02 | 0.00 0.01 | -1.66 -1.68", "O7 | -1.00 1.44 -2.74 | -0.02 0.03 -0.03 | 0.00 0.02 | -1.66 -1.69", "O8 | -0.75 -1.59 -2.74 | -0.02 -0.02 -0.01 | 0.00 0.01 | -1.66 -1.68", "O9 | 1.75 0.15 -2.74 | 0.05 0.02 -0.02 | 0.00 0.02 | -1.66 -1.68", "Al1 | 0.00 0.00 3.83 | -0.01 0.00 -0.14 | 0.00 0.00 | 2.50 2.47", "Al2 | -2.50 1.44 -1.48 | 0.05 -0.03 0.04 | 0.00 0.04 | 2.58 2.58", "Al3 | -2.45 -1.42 0.26 | -0.01 -0.03 -0.01 | 0.00 0.01 | 2.59 2.59", "Al4 | 0.00 2.83 0.26 | 0.01 -0.07 -0.03 | 0.00 0.03 | 2.59 2.59", "O10 | -0.71 4.14 1.56 | 0.00 0.01 0.01 | 0.00 0.00 | -1.72 -1.72", "O11 | -3.15 2.68 -2.75 | -0.01 0.00 0.01 | 0.00 0.00 | -1.73 -1.73"]}, "curves_in_HSE06": {"columns": "x | Q in u½Å | the cell's energy in eV above its own minimum, of Ge_Al–Zr_Al(-2) | of Ge_Al–Zr_Al(-3). Brackets mark a point that the curve leaves out, as one charge's electrons are changing their state there or before it, and a dash one that wasn't obtained.", "points": ["-1.80 | -3.32 | 2.604 | –", "-1.33 | -2.45 | 1.404 | –", "-0.88 | -1.61 | 0.604 | –", "-0.43 | -0.79 | 0.143 | (1.269)", "0.00 | 0.00 | 0.000 | 0.684", "0.25 | 0.46 | 0.048 | 0.390", "0.50 | 0.92 | 0.191 | 0.174", "0.75 | 1.38 | 0.428 | 0.044", "1.00 | 1.84 | 0.755 | 0.000", "1.45 | 2.66 | 1.564 | 0.141", "1.92 | 3.54 | 2.722 | 0.600", "2.41 | 4.43 | 4.213 | 1.399", "2.92 | 5.37 | 6.100 | 2.598"]}, "host_crystal": {"primitive_cell_Å": ["-4.7596 0.0000 0.0000", "2.3798 -4.1219 0.0000", "-2.3798 1.3740 4.3321"], "supercell_matrix": [[-2, -3, -1], [0, 2, -1], [3, 0, -1]], "nearest_image_Å": 12.7, "means_over_directions_in_r²SCAN": {"optical_permittivity": 3.1, "static_permittivity": 10.1, "mean_longitudinal_optical_phonon_meV": 108}, "masses_of_one_band_and_valley_in_HSE06": {"electron": {"density_of_states": 0.38, "harmonic_mean": 0.38}, "hole": {"density_of_states": 2.1, "harmonic_mean": 0.9}}}, "notes_on_the_results": {"notes_with_values_in_HSE06_unless_they_name_another_method": ["This Ge_Al–Zr_Al(-3) lies 0.12 eV above the lowest that was found at that charge, and so is metastable. The level between the two charges' lowest states is at 7.90 eV from the valence band's edge.", "The search for starts, in HSE06 or r²SCAN, met a state well under its own lowest Ge_Al–Zr_Al(-3), at this charge or another, in which the host had rearranged further or another defect had formed. That state wasn't taken as a start.", "In r²SCAN the level lies outside the gap, so one of the two charges would give up its carrier to a band.", "In r²SCAN the carrier changes its orbital on the defect between the minima. The curves keep to one orbital, so barriers beyond that change are less sure."]}, "run_times": ["HSE06 relaxation and search for lower electronic states in our DFT code, 4 runs (190 atoms): 21 to 44 s each on one H100.", "HSE06 in our DFT code: both charges' relaxations, the points of both curves, and the searches for lower electronic states (190 atoms): 263 s on one H100.", "HSE06 relaxation of the perfect supercell, and band edges in the primitive cell, in our DFT code (190 atoms): 22 s on one H200.", "HSE06 electron–phonon couplings with the band edges in our DFT code (190 atoms): 88 s on one H100.", "DD-r²SCAN in our DFT code: both charges' relaxations, the points of both curves, and the searches for lower electronic states (190 atoms): 286 s on one H100.", "DD-r²SCAN relaxation of the perfect supercell, and band edges in the primitive cell, in our DFT code (190 atoms): 14 s on one H200.", "HISS in our DFT code: both charges' relaxations, the points of both curves, and the searches for lower electronic states (190 atoms): 365 s on one H100.", "HISS relaxation of the perfect supercell, and band edges in the primitive cell, in our DFT code (190 atoms): 28 s on one H200.", "r²SCAN in our DFT code: both charges' relaxations, the points of both curves, and the searches for lower electronic states (190 atoms): 989 s on 32 vCPUs (Intel Xeon 6975P-C).", "r²SCAN relaxation of the perfect supercell, and band edges in the primitive cell, in our DFT code (190 atoms): 12 s on 32 vCPUs (AMD EPYC)."]}